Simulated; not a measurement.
{"material": "amorphous Y₀.₉Si₀.₁O₁.₅₅ on 4H-SiC", "family": "amorphous insulators on GaN and silicon carbide", "design": {"channel": "4H-SiC", "host": "Y", "guest": "Si", "share": 0.1, "nitrogen": 0}, "what": "one cell of amorphous Y₀.₉Si₀.₁O₁.₅₅", "formula": "Y36O62Si4", "method": "Quenched from the melt with the learned potential PET-MAD, which also gave the vibrations, and relaxed with its cell in r²SCAN (our DFT code). The gap with vibrations is from one snapshot, so its difference from the gap at rest is noisy. A gap is at Γ. It passes over one filled level for every 20 anions, and up to as many empty ones that are spread over fewer than ten atoms. The optical permittivity is from r²SCAN in VASP.", "check_against_measurements": {"summary": "Barriers for holes were compared with 18 photoemission values from three groups, mostly of simple oxides on GaN. A change of insulator within one group's values was 0.63 eV off, against 1.03 eV for predicting no change, but among the metal oxides alone it was hardly better than predicting no change. Barriers for electrons failed the same check (1.6 eV off, no better than no change), and oxynitrides, the interface's own dipole and the other properties are unchecked.", "properties": {"barrier for holes": {"bar": "missed, with an error in a change of 0.63 eV, where 0.5 was allowed and predicting no change gives 1.03", "least_change_taken_as_resolved": "0.65 eV"}}, "failed": {"barrier for electrons": "an error in a change of 1.63 eV, against a bar of 0.50 and 1.60 for predicting no change"}}, "known_limit": "Against 12 measured cases on GaN and SiC, ten of this method's conduction edges were within about 0.8 eV, as often high as low. MgO's was about 3 eV too low, and that of an oxide of Al and Ti 1.5 eV too high. So a change in the barrier for electrons between insulators was no better than predicting none.", "caveats": ["By our own rule, a cell is partly crystallised if its cations' strongest Bragg peak is over half a perfect crystal's. Glassy ones have 0.15 to 0.4 of it, and some lie between.", "The hybrid's gaps of these glasses can miss those of real films by about 2 eV either way. Silica's is 9.9 eV against a measured 8.9 (Afanas'ev and Stesmans, 2000), and MgO's barriers on GaN are 2.3 eV for holes and 0.1 for electrons, against a measured 1.2 and 2.8 (Supardan and colleagues, 2019)."], "quench_ps": 13.8, "partly_crystallised": false, "density_g_cm3": 4.717, "optical_permittivity_zz": 3.589, "gap_ev": {"r2scan": 4.309, "hse06": 5.275, "dielectric_dependent_pbe0": 6.263, "dielectric_dependent_pbe0_with_vibrations": 6.07}, "cations": {"Si": {"anions_around": 4.0, "median_bond_angstrom": 1.625}, "Y": {"anions_around": 6.139, "median_bond_angstrom": 2.283}}, "largest_force_left_ev_angstrom": 0.044, "structure_from_learned_potential": {"lattice_angstrom": [[11.466, 0.0, 0.0], [0.0, 11.466, 0.0], [0.0, 0.0, 11.466]], "sites_fractional": [["O", 0.7492, 0.3662, 0.6674], ["Y", 0.6778, 0.4912, 0.3524], ["Y", 0.5895, 0.6792, 0.608], ["Y", 0.8539, 0.5239, 0.6161], ["O", 0.9897, 0.22, 0.8478], ["O", 0.9874, 0.6376, 0.6811], ["O", 0.428, 0.8322, 0.6484], ["Y", 0.8069, 0.2643, 0.2112], ["Y", 0.8565, 0.212, 0.724], ["Y", 0.9772, 0.8188, 0.7363], ["O", 0.494, 0.5472, 0.699], ["O", 0.0076, 0.5924, 0.3963], ["Y", 0.1261, 0.4592, 0.4949], ["Y", 0.1255, 0.5622, 0.7946], ["O", 0.2531, 0.4838, 0.3447], ["O", 0.2647, 0.7408, 0.3546], ["O", 0.6685, 0.4004, 0.1732], ["O", 0.0722, 0.3454, 0.3414], ["Y", 0.0387, 0.3102, 0.0044], ["O", 0.6526, 0.1572, 0.1796], ["Y", 0.2873, 0.0829, 0.0251], ["Si", 0.7229, 0.7188, 0.8304], ["O", 0.8493, 0.7605, 0.8773], ["O", 0.9836, 0.5026, 0.9239], ["O", 0.6889, 0.9302, 0.0304], ["Y", 0.5131, 0.8579, 0.0152], ["O", 0.1173, 0.7644, 0.8495], ["Y", 0.103, 0.81, 0.0337], ["O", 0.5519, 0.4258, 0.4643], ["Y", 0.5929, 0.7778, 0.3328], ["O", 0.7844, 0.587, 0.0359], ["O", 0.2552, 0.3134, 0.5558], ["Y", 0.6019, 0.5526, 0.0681], ["O", 0.9153, 0.1288, 0.3184], ["O", 0.1494, 0.1856, 0.1158], ["O", 0.6285, 0.7156, 0.9386], ["O", 0.9455, 0.9213, 0.0573], ["Y", 0.0215, 0.0503, 0.187], ["O", 0.6796, 0.8081, 0.7287], ["O", 0.1623, 0.8701, 0.6208], ["O", 0.4346, 0.9901, 0.9063], ["Y", 0.0627, 0.9849, 0.5003], ["Y", 0.3364, 0.1455, 0.5164], ["O", 0.4987, 0.1826, 0.4256], ["Y", 0.8086, 0.7891, 0.0758], ["O", 0.48, 0.8871, 0.2163], ["Si", 0.9168, 0.5445, 0.0404], ["O", 0.2218, 0.6645, 0.1214], ["O", 0.7242, 0.5933, 0.7588], ["Si", 0.4951, 0.9267, 0.5645], ["O", 0.8598, 0.0022, 0.7724], ["O", 0.3192, 0.0902, 0.6952], ["Y", 0.9456, 0.2478, 0.4573], ["O", 0.9051, 0.8696, 0.5509], ["O", 0.5015, 0.2985, 0.676], ["O", 0.6883, 0.179, 0.8489], ["O", 0.771, 0.7852, 0.267], ["O", 0.3928, 0.1508, 0.1877], ["O", 0.7844, 0.1403, 0.5589], ["Y", 0.2683, 0.9156, 0.299], ["O", 0.1925, 0.9474, 0.1327], ["O", 0.5531, 0.0357, 0.6335], ["O", 0.0451, 0.8888, 0.3324], ["O", 0.1836, 0.3677, 0.8457], ["O", 0.9833, 0.3861, 0.5971], ["Y", 0.4003, 0.4429, 0.576], ["Y", 0.277, 0.9141, 0.7865], ["Y", 0.1532, 0.2, 0.7468], ["Y", 0.75, 0.9645, 0.6233], ["O", 0.4039, 0.4086, 0.1624], ["O", 0.4628, 0.6657, 0.4577], ["Y", 0.9134, 0.7566, 0.3929], ["Y", 0.2478, 0.3011, 0.2437], ["O", 0.3121, 0.8111, 0.9656], ["Y", 0.3751, 0.5994, 0.2686], ["O", 0.6123, 0.8647, 0.506], ["Y", 0.6092, 0.4248, 0.7812], ["O", 0.904, 0.1754, 0.0744], ["O", 0.9319, 0.4346, 0.1328], ["Y", 0.529, 0.28, 0.0968], ["Y", 0.5283, 0.0682, 0.283], ["O", 0.1761, 0.0424, 0.8751], ["Y", 0.0868, 0.5308, 0.2292], ["O", 0.4396, 0.6629, 0.0733], ["O", 0.2042, 0.0734, 0.3946], ["O", 0.5735, 0.6149, 0.2485], ["O", 0.7426, 0.6274, 0.4855], ["O", 0.3978, 0.2279, 0.9481], ["O", 0.2876, 0.5865, 0.9087], ["Y", 0.2904, 0.7337, 0.538], ["O", 0.2377, 0.5681, 0.6163], ["O", 0.1782, 0.4134, 0.1027], ["O", 0.4102, 0.9555, 0.4541], ["Y", 0.4963, 0.1389, 0.7985], ["Y", 0.6372, 0.2625, 0.5278], ["Si", 0.3138, 0.6779, 0.0119], ["O", 0.7819, 0.3371, 0.3975], ["O", 0.0309, 0.1425, 0.6043], ["Y", 0.3236, 0.4075, 0.9701], ["O", 0.5325, 0.4224, 0.9533], ["O", 0.9813, 0.6597, 0.103], ["Y", 0.8088, 0.0564, 0.9532]]}, "structure_after_r2scan": {"lattice_angstrom": [[11.526, -0.092, 0.168], [-0.092, 11.653, 0.147], [0.168, 0.147, 11.288]], "sites_fractional": [["O", 0.7441, 0.3572, 0.6742], ["Y", 0.6588, 0.4745, 0.3472], ["Y", 0.5758, 0.6728, 0.6283], ["Y", 0.8374, 0.5194, 0.6244], ["O", 0.0126, 0.2291, 0.8309], ["O", 0.9904, 0.6256, 0.6635], ["O", 0.433, 0.8186, 0.6622], ["Y", 0.816, 0.2834, 0.1983], ["Y", 0.8738, 0.2149, 0.7165], ["Y", 0.9908, 0.7956, 0.7255], ["O", 0.4907, 0.5191, 0.6869], ["O", 0.0158, 0.6187, 0.3876], ["Y", 0.1092, 0.4924, 0.4957], ["Y", 0.1364, 0.5605, 0.7972], ["O", 0.2636, 0.5048, 0.3547], ["O", 0.265, 0.7752, 0.3601], ["O", 0.66, 0.3976, 0.1652], ["O", 0.0665, 0.3745, 0.3461], ["Y", 0.044, 0.3169, 0.9929], ["O", 0.6801, 0.1592, 0.1503], ["Y", 0.2853, 0.0796, 0.0246], ["Si", 0.7226, 0.7216, 0.8342], ["O", 0.8505, 0.7671, 0.8693], ["O", 0.9786, 0.5035, 0.9144], ["O", 0.675, 0.9352, 0.072], ["Y", 0.5019, 0.8601, 0.0311], ["O", 0.1262, 0.7492, 0.8446], ["Y", 0.1106, 0.8294, 0.0265], ["O", 0.5289, 0.3854, 0.4394], ["Y", 0.6177, 0.7504, 0.3533], ["O", 0.7848, 0.5934, 0.0333], ["O", 0.2607, 0.3139, 0.551], ["Y", 0.6014, 0.5548, 0.0626], ["O", 0.9225, 0.1569, 0.3001], ["O", 0.1519, 0.1898, 0.113], ["O", 0.6331, 0.7329, 0.95], ["O", 0.9432, 0.9222, 0.0667], ["Y", 0.0213, 0.0539, 0.1807], ["O", 0.6794, 0.8051, 0.7273], ["O", 0.1604, 0.8691, 0.6247], ["O", 0.4275, 0.9818, 0.903], ["Y", 0.0872, 0.0011, 0.505], ["Y", 0.3708, 0.1531, 0.516], ["O", 0.5393, 0.1315, 0.4044], ["Y", 0.809, 0.7937, 0.0766], ["O", 0.4916, 0.848, 0.2451], ["Si", 0.9163, 0.5512, 0.0333], ["O", 0.2194, 0.6692, 0.1292], ["O", 0.7124, 0.5934, 0.7726], ["Si", 0.4938, 0.9198, 0.5737], ["O", 0.8045, 0.0485, 0.7908], ["O", 0.3026, 0.0939, 0.6954], ["Y", 0.9446, 0.2582, 0.4503], ["O", 0.9128, 0.8822, 0.565], ["O", 0.5011, 0.2692, 0.6575], ["O", 0.6342, 0.2081, 0.8989], ["O", 0.7857, 0.792, 0.275], ["O", 0.4335, 0.0545, 0.1541], ["O", 0.7934, 0.1402, 0.5545], ["Y", 0.3107, 0.9471, 0.2939], ["O", 0.1941, 0.9499, 0.1488], ["O", 0.5501, 0.027, 0.6419], ["O", 0.0343, 0.9264, 0.3427], ["O", 0.1895, 0.378, 0.8427], ["O", 0.974, 0.3899, 0.5949], ["Y", 0.3888, 0.4585, 0.5419], ["Y", 0.2759, 0.9072, 0.7908], ["Y", 0.1682, 0.234, 0.716], ["Y", 0.7498, 0.9683, 0.6321], ["O", 0.3849, 0.3291, 0.1592], ["O", 0.4544, 0.6548, 0.4679], ["Y", 0.9298, 0.7821, 0.3957], ["Y", 0.2266, 0.2998, 0.259], ["O", 0.316, 0.8019, 0.9652], ["Y", 0.3703, 0.6439, 0.2779], ["O", 0.6076, 0.8656, 0.5057], ["Y", 0.5896, 0.3931, 0.7793], ["O", 0.9052, 0.1898, 0.0567], ["O", 0.9298, 0.4425, 0.1292], ["Y", 0.5397, 0.2646, 0.0743], ["Y", 0.5888, 0.0294, 0.2523], ["O", 0.165, 0.9865, 0.911], ["Y", 0.0863, 0.5416, 0.2199], ["O", 0.4353, 0.6555, 0.0774], ["O", 0.2326, 0.1049, 0.3865], ["O", 0.5716, 0.6086, 0.2479], ["O", 0.7146, 0.6131, 0.4913], ["O", 0.3822, 0.2246, 0.9309], ["O", 0.2883, 0.5785, 0.9172], ["Y", 0.2901, 0.7478, 0.5415], ["O", 0.2348, 0.5762, 0.6155], ["O", 0.1727, 0.4186, 0.1071], ["O", 0.3887, 0.9506, 0.4869], ["Y", 0.4849, 0.1304, 0.799], ["Y", 0.6415, 0.2445, 0.5162], ["Si", 0.311, 0.6714, 0.0154], ["O", 0.7798, 0.3399, 0.3929], ["O", 0.0333, 0.1531, 0.5952], ["Y", 0.3226, 0.3978, 0.9813], ["O", 0.5197, 0.4283, 0.9575], ["O", 0.9838, 0.6632, 0.09], ["Y", 0.7693, 0.0831, 0.9805]]}, "run_times": ["r²SCAN and HSE06 on the channel's crystal in our DFT code (8 atoms): 8 s on 16 vCPUs (Intel Xeon).", "melt, quench and vibrations of the glass with PET-MAD, 6 runs (102 atoms): 940 to 2,115 s each on 4 vCPUs (AMD EPYC, Intel Xeon).", "r²SCAN relaxation of the glass in our DFT code, 6 runs (102 atoms): 167 to 469 s each on 16 vCPUs (AMD EPYC, Intel Xeon).", "levels of the glass in our DFT code, once with HSE06 and twice with dielectric-dependent PBE0, 6 runs (102 atoms): 212 to 444 s each on 16 vCPUs (AMD EPYC, Intel Xeon).", "melt and quench of the insulator on the channel with PET-MAD, 10 runs (277 atoms): 770 to 5,447 s each on 16 vCPUs (AMD EPYC, Intel Xeon).", "r²SCAN relaxation of the stack in our DFT code, 10 runs (373 atoms): 178 to 652 s each on 16 vCPUs (AMD EPYC, Intel Xeon)."]}